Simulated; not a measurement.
{"what": "Modifying a surface, as before an etch: added S, on bare Ag(111)", "coverage": "3 S atoms in the cell, which is 3.5 per nm², or 1/4 for each (1×1) cell of the unreconstructed face", "series": "The coverage changes, through 1, 3, 4, 6, 9 and 12 in the cell.", "method": "Plane-wave PAW DFT in our DFT code, with a smooth cutoff centred on 570 eV, a shifted 4×4 mesh, a dipole correction, and Gaussian smearing of 0.2 eV, extrapolated to zero. Slabs and gases were relaxed in r²SCAN+rVV10. RPBE and rev-vdW-DF2 are single points on the r²SCAN+rVV10 structures and lattice, and of those only rev-vdW-DF2 has dispersion. The cell keeps the untreated lattice, so a modified layer can be strained. Energies have no zero-point, thermal or spin–orbit terms, and none is a barrier. Each slab's energy had a search for lower electronic states, spin-polarised ones included. Each gas is the lowest of a few shapes, in each functional's own lowest spin, which needn't be the measured ground state.", "starting_surface": "Ag₆₀, over 86.3 Å². The slab was cut from the bulk crystal, with 5 atomic layers. The lowest 2 are held at the bulk's places.", "search": "Basin hopping with short anneals, on the learned potentials PET-MAD-XS and PET-MAD-S (1.6), which have no spin, tried 8,567 structures, with the added atoms on the surface, in its bonds and beneath it. The lowest structures with other added elements were also tried here, first on a learned potential. The surface's own atoms could move, but none was added or lost. A structure didn't count if a molecule had come off, if two like added atoms had bonded, if one lay among the held atoms, or if it stood over 6 Å above the starting top. DFT calculated 16 of them and relaxed 11, with PET-MAD-S choosing the optimiser's steps. DFT ranked them without spin, apart from the few that had a search for lower states. The lowest in this cell needn't be the real surface's form, nor one that it can reach.", "known_errors": "This kind's check against measurements passed for structures, and missed for energies and levels. In r²SCAN+rVV10, 25 bond lengths of adatoms on metals, Si and Ge were off by a mean 1.3% (0.03 Å), and the commonest site was right in all 30 layers, though for I on Ni(100) the lowest structure was a rebuilt one, and not the measured overlayer. It overbound H, O, Cl and I on metals by a mean 12% of the bond to the free atom (0.41 eV in 14 cases, against a mark of 8%), and by 28% in the four with a halogen. On those 14, rev-vdW-DF2 erred by 12% and RPBE by 5%. They take the lowest calculated coverage, which can be below the measured one. In r²SCAN+rVV10, eight changes of a work function, ionisation energy or electron affinity were off by a mean 38% (0.51 eV, against a mark of 25%), and 11 of 12 measured signs were right. The largest error was 87% (2.6 eV), for O on diamond, where the search found a rebuilt layer that the real surface needn't have. Against nine measured enthalpies of reactions among main-group gases, the bare electronic energies were off by a mean 2% (0.16 eV) in r²SCAN+rVV10, 8% in RPBE, 5% in rev-vdW-DF2 and 2% in HSE06. Against four of tungsten's fluorides, which also lack spin–orbit coupling, r²SCAN+rVV10 overbound by a mean 7% (0.9 eV). Removal energies haven't been checked against measurements, and aren't etch rates. They can jump by several eV between coverages, with how well the hole heals. Of about 1,600 whose remaining atoms another calculation also reached, a fifth were over 10% lower with the rest in its lowest known form. RPBE's removal energies can be far below the others'. In one test each on Si, TiN and HfO₂, relaxing the slabs in RPBE at its own volume raised them by 1, 5 and 19% (up to 0.65 eV), which closed under a fifth of that difference. A second search, twice as hard and from another seed, ended over 0.05 eV a cell above or below the first in 3 of 78 plain overlayers, and in 33 of 76 rebuilt layers. Those 33 differed by a median 3% of the mean reaction energy (0.04 eV), and four by over 10%. On the same structures and one k-point, VASP differed from our DFT code by a mean 0.7% in both 173 reaction energies (0.01 eV) and 100 removal energies (0.03 eV). ", "lowest_structure_in_r²SCAN+rVV10": "The added atoms lie on the surface, and break none of its back bonds.", "reaction_energies_eV (negative is downhill)": [{"reaction": "1/2 S₂(g) → S(surface)", "mean_from_the_starting_surface": {"r²SCAN+rVV10": -1.43, "RPBE": -0.72, "rev-vdW-DF2": -1.23}, "methods_on_its_sign": "they agree", "mean_from_1_to_3_in_the_cell": {"r²SCAN+rVV10": -1.39, "RPBE": -0.74, "rev-vdW-DF2": -1.21}}, {"reaction": "S(g) → S(surface)", "mean_from_the_starting_surface": {"r²SCAN+rVV10": -3.85, "RPBE": -3.06, "rev-vdW-DF2": -3.69}, "methods_on_its_sign": "they agree"}, {"reaction": "H₂S(g) → S(surface) + H₂(g)", "mean_from_the_starting_surface": {"r²SCAN+rVV10": -0.61, "rev-vdW-DF2": -0.46}, "methods_on_its_sign": "they disagree, though the two with dispersion agree"}], "taking_off_an_atom": {"about": "The energy to take one atom of the surface into the gas, alone or with ligands from within 5 Å. PET-MAD-S ranked up to 12 unlike atoms that have enough within that reach, mostly with only their own and the nearest others, and DFT relaxed what the easiest of those left behind. That had no further search, so each value is an upper bound on its reaction's energy in this cell. A lone atom was taken from a modified site. Bonds and moves are net changes, since a like atom can drop into the hole. Only these products were tried.", "from_this_surface": [{"leaves_as": "Ag(g)", "its_unpaired_electrons_in_r²SCAN+rVV10": 1, "energy_eV": {"r²SCAN+rVV10": 3.35, "RPBE": 2.08, "rev-vdW-DF2": 2.93}, "methods_on_the_sign": "they agree", "bonds_cut": {"Ag–Ag": 9, "Ag–S": 1}, "net_bonds_gained_by_the_rest": {"Ag–S": 6}, "atoms_tried": 1, "largest_move_of_the_rest_Å": 2.15}], "from_the_starting_surface": [{"leaves_as": "Ag(g)", "its_unpaired_electrons_in_r²SCAN+rVV10": 1, "energy_eV": {"r²SCAN+rVV10": 3.88, "RPBE": 2.57, "rev-vdW-DF2": 3.41}, "methods_on_the_sign": "they agree", "bonds_cut": {"Ag–Ag": 9}, "atoms_tried": 1, "largest_move_of_the_rest_Å": 0.06}]}, "the_modified_layer": {"about": "All in r²SCAN+rVV10, as means over each group. For the surface's own atoms, two numbers are the values before and after the modification. Bonds are judged by distance. A back bond joins two of the starting surface's atoms, other than H and terminal groups, and counts as broken once it's 25% longer or another atom has gone into it. ICOHP (more negative for a stronger covalent bond, and not a bond energy) and the bond order ICOBI come from our DFT code's own, still provisional projection, and compare only between bonds of the same elements. Bader's charges are left out where their basins are in doubt. Löwdin's depend on the projection, and show only trends.", "added_atoms": [{"atoms": "3 S, bonded to 3 Ag, in an fcc hollow", "height_over_those_Å": 1.71, "Bader_charge_e": -0.55, "Löwdin_charge_e": -0.69, "S–Ag": {"length_Å": 2.427, "ICOHP_eV": -1.99, "ICOBI": 0.35}}], "lowest_and_highest_added_atom_over_the_starting_top_Å": [1.72, 1.72], "mean_distance_to_the_nearest_like_added_atom_Å": {"S": 5.76}, "the_surface's_atoms": [{"atoms": "9 Ag, bonded to 1 S of the added atoms", "rise_Å": 0.01, "Bader_charge_e": [-0.02, 0.13], "change_of_Löwdin_charge_e": 0.21, "back_bonds_an_atom": {"before": 9.0, "kept": 9.0}, "kept_back_bonds": {"to": "Ag", "length_Å": [2.881, 2.884], "ICOHP_eV": [-0.62, -0.57], "ICOBI": [0.099, 0.085]}}], "broken_back_bonds_in_the_cell": 0}, "levels_eV": {"work_function_before_and_after": {"r²SCAN+rVV10": [4.5, 5.72], "RPBE": [4.26, 5.44], "rev-vdW-DF2": [4.74, 5.74]}, "its_change": {"r²SCAN+rVV10": 1.22, "RPBE": 1.18, "rev-vdW-DF2": 1.01}}, "other_structures": {"others_that_r²SCAN+rVV10_relaxed_to_within_0.01_to_0.2_eV_a_cell": 4, "some_with_other_sites_or_bonds (which needn't be the next lowest)": [{"r²SCAN+rVV10_energy_above_this_one_eV_a_cell": 0.04, "added_atoms": "3 S bonded to 3 Ag. Broken bonds of the surface's own: 12. New ones: 12."}]}, "structure": {"about": "Relaxed in r²SCAN+rVV10, in Cartesian Å, and without its 36 deepest atoms.", "cell": [[9.985, 0.0, 0.0], [-4.993, 8.648, 0.0], [0.0, 0.0, 29.0]], "added": ["S -0.02 2.86 13.12", "S -0.01 8.63 13.12", "S 4.98 5.74 13.12"], "others": ["Ag 1.71 2.87 11.41", "Ag -3.28 5.75 11.41", "Ag 1.71 8.63 11.41", "Ag 4.12 1.47 11.41", "Ag 4.12 7.24 11.41", "Ag -0.87 4.36 11.41", "Ag -0.87 7.14 11.40", "Ag 4.12 4.26 11.40", "Ag 9.11 1.38 11.40", "Ag 6.65 2.87 11.36", "Ag -3.34 8.63 11.36", "Ag 1.65 5.75 11.36", "Ag 3.32 2.86 9.09", "Ag -1.68 5.75 9.09", "Ag 3.32 8.63 9.09", "Ag 0.82 1.42 9.03", "Ag 5.82 4.30 9.03", "Ag 0.82 7.19 9.03", "Ag 0.82 4.31 9.03", "Ag 5.82 1.43 9.03", "Ag 5.82 7.19 9.03", "Ag -1.68 8.63 9.03", "Ag 8.31 2.87 9.03", "Ag 3.32 5.75 9.03"]}, "run_times": ["r²SCAN+rVV10 relaxation of the starting surface in our DFT code, with other functionals' single points (60 atoms): 1,035 s on 16 vCPUs (AMD EPYC).", "r²SCAN+rVV10 relaxations of a gas in our DFT code, with other functionals' single points, 5 runs (1 to 3 atoms): 29 to 671 s each on 8 vCPUs (AMD EPYC).", "relaxations with the treatment undone, on the learned potential PET-MAD-S (1.6): 21 s on 32 vCPUs (AMD EPYC).", "r²SCAN+rVV10 relaxations of the surfaces that products leave behind, in our DFT code, with other functionals' single points, 2 runs (59 to 62 atoms): 558 to 1,211 s each on 32 vCPUs (AMD EPYC, Intel Xeon).", "basin hopping on the learned potentials PET-MAD-XS and PET-MAD-S (1.6), 2 runs (63 atoms): 524 to 734 s each on 16 vCPUs (AMD EPYC, Intel Xeon).", "r²SCAN+rVV10 relaxations of a coverage's candidates in our DFT code, with other functionals' single points (63 atoms): 3,357 s on 32 vCPUs (Intel Xeon).", "relaxations with a learned potential, and not DFT (63 atoms): 1 s on one shared H100."]}